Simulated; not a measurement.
{"formula": "Tl3MoF6", "space_group": "R-3m", "property": "effective masses", "method": {"name": "r²SCAN+U without spin–orbit coupling or phonons, as the bare bands' conductivity masses, averaged over each edge's carriers at 300 K", "program": "The DFT code and BoltzTraP2 26.3.1"}, "notes": ["A carrier's mass is the harmonic mean over directions.", "The distance to the next band is the least at one k-point, among the states within 0.1 eV of the edge.", "A density-of-states mass is that of one band with both spins which would hold as many carriers.", "Spin–orbit coupling on its heavy atoms can change the masses markedly.", "The moments are held in their order, which a real crystal may have lost at 300 K. Another order, even of nearly the same energy, can halve or double a heavy mass.", "These masses can depend strongly on the U, and with the same U two codes differed by a quarter in one of our tests. Real carriers in such a crystal may hop as small polarons, which are left out.", "Coordinates of k are in the reciprocal axes of the conventional cell.", "The remaining notes are on the crystal's structure and ground state.", "The gap in r²SCAN+U may be too narrow, but a U on Mo or W can also open a gap in a crystal that is really a metal.", "r²SCAN+U can choose the wrong magnetic order, or give one to a crystal that really has none."], "caution": "Some of these results are doubtful; see the notes after them.", "structure": {"cell": {"a": 9.595, "c": 14.114}, "sites": [["Tl", "18h", 0.1247, 0.8753, 0.2222], ["Mo", "3a", 0, 0, 0], ["Mo", "3b", 0, 0, 0.5], ["F", "18h", 0.0979, 0.9021, 0.9079], ["F", "18h", 0.1043, 0.8957, 0.5793]], "relaxed_in": "r²SCAN+U (U = 2.7 eV on Mo)", "starting_structure": "a calculated one from the Alexandria database"}, "values": {"electron_mass_mₑ": 0.43, "electron_masses_by_direction_mₑ": {"in the ab plane": 0.38, "along c": 0.57}, "electron_density_of_states_mass_mₑ": 0.32, "effective_density_of_conduction_states_at_300_K_per_cm3": 4.6e+18, "conduction_bottom_at": "zone-boundary point k = (0, 0, 1.5)", "distance_to_the_next_conduction_band_of_its_spin_eV": 0.83, "distance_to_the_conduction_bottom_of_the_other_spin_eV": 0.03, "hole_mass_mₑ": 14, "hole_masses_by_direction_mₑ": {"in the ab plane": 25, "along c": 7.1}, "hole_density_of_states_mass_mₑ": 10, "effective_density_of_valence_states_at_300_K_per_cm3": 8.5e+20, "valence_top_at": "near k = (0, 0, 0.86)", "distance_to_the_next_valence_band_of_its_spin_eV": 0.02, "distance_to_the_valence_top_of_the_other_spin_eV": 1.35}, "ground_state": {"method": "r²SCAN+U", "program": "dft", "energy_above_hull_meV_per_atom": 41, "magnetic_order": "ferromagnetic", "kind_of_order_is_decided_in_this_method": false}, "notes_on_the_results": {"notes": ["The remaining notes are on the crystal's structure and ground state.", "The magnetic order is undecided, since the lowest states are too close to rank with confidence."], "on_the_method": {"known_error": "We have no test on magnets or on bands as narrow as its holes', whose masses depend strongly on the functional and the U, and whose real carriers often hop as small polarons."}}, "run_times": {"this_property": ["r²SCAN+U single point with band energies, 5 runs (20 atoms, 128 k-points, spin-polarised): from 17 s (bands at 26 k-points) to 1.7 min (bands at 320 k-points) on 16 vCPUs, summing to 4.7 min.", "BoltzTraP2, band interpolation and Boltzmann transport (20 atoms, 8 bands, 224 irreducible k-points): 4 s on 4 vCPUs (Intel Xeon).", "Together these used 76 vCPU-minutes."]}}